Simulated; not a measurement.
{"formula": "AuInAl", "space_group": "P4/nmm", "property": "plasma frequency and Fermi velocity", "method": {"name": "r²SCAN", "program": "The DFT code and BoltzTraP2 26.3.1", "known_error": "In our tests on 28 metals, its plasma frequencies missed the measured ones by 13% in the median and were mostly too high, most of all in the magnets Fe and FeSn, at 1.7 and 2.6 times the measured."}, "notes": ["BoltzTraP2 interpolated the bands from 990 irreducible k-points. The sums over the Fermi surface are at 300 K, without spin–orbit coupling. The plasma frequency is Drude's, unscreened. All electrons are taken to have one mean free path λ, which isn't calculated. Correlations that make electrons heavier are left out."], "structure": {"origin_choice": 2, "cell": {"a": 4.422, "c": 6.325}, "sites": [["Au", "2c", 0.25, 0.25, 0.2855], ["In", "2a", 0.75, 0.25, 0], ["Al", "2b", 0.75, 0.25, 0.5]], "relaxed_in": "r²SCAN", "starting_structure": "a calculated one from the Open Quantum Materials Database"}, "values": {"plasma_frequency_eV": 7.31, "rms_fermi_velocity_1e5_m_per_s": 12.2, "resistivity_times_mean_free_path_1e-16_ohm_m2": 11.8, "lowest_plasma_frequency_eV": 6.76, "highest_plasma_frequency_eV": 7.57, "resistivity_times_mean_free_path_along_best_axis_1e-16_ohm_m2": 11.1, "resistivity_times_mean_free_path_along_worst_axis_1e-16_ohm_m2": 13.4}, "ground_state": {"method": "r²SCAN", "program": "dft", "energy_above_hull_meV_per_atom": 22, "magnetic_order": "none"}, "notes_on_the_results": {"notes": ["The plasma frequency is 7.57 eV in the ab plane and 6.76 along c, with a root mean square of 7.31. On their own k-mesh, these sums have 0.28 states per eV and atom at the Fermi level.", "The resistivity times λ is 11.1 × 10⁻¹⁶ Ω m² in the ab plane and 13.4 along c, with a harmonic mean of 11.8."]}, "run_times": {"this_property": ["r²SCAN single point with band energies, 2 runs (6 atoms, 392 k-points): 12 s (bands at 168 k-points) and 13 s (bands at 72 k-points) on 4 vCPUs (AMD EPYC).", "r²SCAN single point with band energies, 5 runs (6 atoms, 392 k-points): from 6 s (bands at 320 k-points) to 11 s (bands at 990 k-points) on 16 vCPUs (AMD EPYC), summing to 41 s.", "BoltzTraP2, band interpolation and Boltzmann transport, 4 runs (6 atoms, 6 bands): from 11 s (168 irreducible k-points) to 18 s (990 irreducible k-points) on 4 vCPUs (AMD EPYC), summing to 52 s.", "Together these used 16 vCPU-minutes."]}}